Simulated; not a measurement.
{"formula": "Ba4AsSe3", "space_group": "I4/mmm", "property": "electric field gradients and quadrupole couplings", "method": {"name": "r²SCAN+rVV10", "program": "dft", "known_error": "In our tests on 74 crystals, none a known magnet or with a U, 83 quadrupole couplings lay typically 10% from the measured ones, but small ones can be far off, and in four salts with nearly degenerate d orbitals Fe's Mössbauer splittings were mostly 1.6 to 3 times too large."}, "notes": ["The gradients are for atoms at rest. Vzz is the tensor's principal value of largest size. A coupling is the size of eQVzz/h, for the isotope's tabulated quadrupole moment Q (Stone, IAEA, INDC(NDS)-0833, 2021). A site's number counts its element's sites in the structure's order.", "The remaining notes are on the crystal's structure and ground state.", "r²SCAN+rVV10 can give a metal moments that are too large, or that the real one lacks, and can choose the wrong order."], "caution": "Some of these results are doubtful; see the notes after them.", "structure": {"cell": {"a": 6.602, "c": 13.334}, "sites": [["Ba", "4c", 0, 0.5, 0], ["Ba", "4e", 0, 0, 0.2539], ["As", "2a", 0, 0, 0], ["Se", "2b", 0, 0, 0.5], ["Se", "4d", 0, 0.5, 0.25]], "relaxed_in": "r²SCAN+rVV10", "starting_structure": "a calculated one from the Alexandria database"}, "values": {"sites": {"Ba1": {"Vzz_1e21_V_per_m2": 9.02, "asymmetry": 0.03, "isotope": "137Ba", "quadrupole_coupling_size_MHz": 51.5, "highest_NQR_line_MHz": 25.7}, "Ba2": {"Vzz_1e21_V_per_m2": null}, "As": {"Vzz_1e21_V_per_m2": -19.0, "asymmetry": 0.17, "Vzz_axis": "along c (towards a neighbouring Ba)", "isotope": "75As", "quadrupole_coupling_size_MHz": 143, "highest_NQR_line_MHz": 71.9}, "Se1": {"Vzz_1e21_V_per_m2": null}, "Se2": {"Vzz_1e21_V_per_m2": 1.04, "asymmetry": 0.06}}}, "ground_state": {"method": "r²SCAN+rVV10", "program": "dft", "energy_above_hull_meV_per_atom": 106, "magnetic_order": "antiferromagnetic", "kind_of_order_is_decided_in_this_method": false}, "notes_on_the_results": {"notes": ["In 10²¹ V/m², Vzz comes out as +0.4 (asymmetry 0.19) at Ba2 and −1.07 (asymmetry 0.41) at Se1. That isn't given as a value, since it changes much with the k-points.", "At As, a coarser mesh of k-points changes the gradient by 11%.", "By Löwdin's projections, As's p orbital along the axis of Vzz holds 1.42 electrons, and the two across it 1.18 each on average. These counts move charge from anions to cations, so they compare only between sites with like neighbours, and to about 0.03 electron. In our tests such counts followed large changes of a gradient, but not always those of about 10%.", "At Ba1 and Se2, a coarser mesh of k-points may change the gradient by up to a quarter, or by 0.04 × 10²¹ V/m² where it is small.", "The gradients are those of the magnetic state, whose order, uneven filling of the orbitals or slight distortion can give a site a gradient or an asymmetry that the structure's symmetry forbids. Where it makes a site's atoms differ, the largest is given. Vzz runs from +6.41 to +9.02 at Ba1, from +0.32 to +0.40 at Ba2, from −1.07 to −0.70 at Se1 and from +0.85 to +1.04 at Se2. An NQR line leaves out the hyperfine field of that order, which would split it.", "The remaining notes are on the crystal's structure and ground state.", "The magnetic order is undecided, since the lowest states are too close to rank with confidence.", "In its magnetic order, a distortion shifts atoms by up to 0.03 Å, which is averaged out in the structure that is given."]}, "run_times": {"this_property": ["r²SCAN+rVV10 single point with electric field gradients, 2 runs (32 atoms, spin-polarised): 5.7 min (54 k-points) and 8.3 min (120 k-points) on 16 vCPUs (Intel Xeon).", "r²SCAN+rVV10 single point (32 atoms, 128 k-points, spin-polarised): 11 min on 16 vCPUs (Intel Xeon).", "Together these used 6.6 vCPU-hours."]}}